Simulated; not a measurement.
{"formula": "KYP2Se6", "space_group": "P2_12_12_1", "property": "spin–orbit splittings at the band edges", "method": {"name": "r²SCAN with spin–orbit coupling", "program": "dft", "known_error": "In our tests on 11 semiconductors with no atom heavier than tellurium, r²SCAN's split-off energies were typically 5% under the measured ones (in Carrier and Wei, arXiv:cond-mat/0403409), while its gaps are usually too narrow, and its spin splittings have had only one test against measurement (Sakano et al., arXiv:1205.3005)."}, "notes": ["The bands, and so the gap, were made self-consistent with spin–orbit coupling, with no atom moved.", "Coordinates of k are in the reciprocal axes of the conventional cell.", "The remaining notes are on the crystal's structure and ground state.", "The gap in r²SCAN+rVV10 is typically 20 to 30% too narrow, by our tests."], "structure": {"cell": {"a": 6.743, "b": 7.414, "c": 21.551}, "sites": [["K", "4a", 0.1205, 0.02, 0.4959], ["Y", "4a", 0.2162, 0.1784, 0.2511], ["P", "4a", 0.176, 0.4467, 0.3906], ["P", "4a", 0.1913, 0.3284, 0.8354], ["Se", "4a", 0.0671, 0.8735, 0.3324], ["Se", "4a", 0.0782, 0.8647, 0.169], ["Se", "4a", 0.089, 0.7381, 0.6268], ["Se", "4a", 0.1087, 0.7674, 0.8819], ["Se", "4a", 0.1165, 0.5416, 0.4828], ["Se", "4a", 0.1297, 0.4509, 0.7433]], "relaxed_in": "r²SCAN+rVV10", "starting_structure": "a measured one from the Crystallography Open Database"}, "values": {"r²SCAN_gap_without_the_coupling_eV": 2.27, "r²SCAN_gap_with_the_coupling_eV": 2.23, "valence_top_at": "near k = (0, 0.25, 0)", "conduction_bottom_at": "Γ", "valence_spin_splitting_meV": 20, "conduction_spin_splitting_meV": 0, "conduction_spin_splitting_coefficient_α_eV_Å": 0.05}, "ground_state": {"method": "r²SCAN+rVV10", "program": "dft", "energy_above_hull_meV_per_atom": 0, "magnetic_order": "none"}, "notes_on_the_results": {"notes": ["Without the coupling, neither edge is a threefold level that lies clear of the other bands, so no split-off energy is given.", "Spins at the valence edge: the band's two branches lie 20 meV apart, with their spins along [0 1 0]. The edge is a valley away from the k-points at which time reversal makes them meet, so it has no linear coefficient. Of such points the band comes nearest to the edge at the zone-boundary point k = (0, 0.5, 0), 44 meV lower, near which its branches part by 2αk, with α of 0.25 eV Å along [0 1 0] and next to nothing across it.", "Spins at the conduction edge: the band's two branches lie within 1 meV of each other. Near Γ they part by 2αk, with a linear coefficient α of 0.05 eV Å along [1 0 0], under 0.05 along [0 1 0], and next to nothing at right angles to both. The spins turn the opposite way to k as k goes round the point, in Dresselhaus's pattern. Their component along any one axis makes up at most 69% of their squared length, with each direction of k weighted by its splitting squared. Rashba's pattern makes up 0% of the spins' squared length, with the same weights."]}, "run_times": {"this_property": ["r²SCAN single point (40 atoms, 12 k-points): 74 s on 4 vCPUs (Intel Xeon).", "r²SCAN single point (40 atoms, 40 k-points): 50 s on 16 vCPUs (Intel Xeon).", "r²SCAN single point with band energies, 3 runs (40 atoms, 12 k-points): from 31 s (bands at 6 k-points) to 1.7 min (bands at 49 k-points) on 16 vCPUs (Intel Xeon), summing to 3.2 min.", "r²SCAN+SOC single point with band energies (40 atoms, 12 k-points, with a search for the band edges over many further k-points): 15 min on 16 vCPUs (Intel Xeon).", "Together these used 5.1 vCPU-hours."]}}